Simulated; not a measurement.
{"formula": "CaAl12Si4O27", "space_group": "P-3", "property": "quasiparticle band gap", "method": {"name": "G₀W₀ from r²SCAN, without phonons or spin–orbit coupling", "program": "dft", "known_error": "In our tests on 11 crystals to which it gave over 7 eV, G₀W₀ from r²SCAN missed the measured band gap by 0.45 eV on average and by up to 0.9, and was too wide in all five oxides and too narrow in three of four fluorides."}, "notes": ["Excitons absorb light below this gap: by some tens of meV in a covalent semiconductor, by up to several tenths of an eV in an oxide, and by 1 to 4 eV where molecular ions or separate groups, such as NO₂⁻ or VO₄³⁻, hold them.", "The DFT code gives the quasiparticle levels, and our own scripts extrapolate them in plane waves and k-points and interpolate them onto a denser mesh of k-points.", "Coordinates of k are in the reciprocal axes of the conventional cell.", "The remaining notes are on the crystal's structure and ground state.", "The measured crystal that matches it was made under high pressure, and may be only metastable at normal pressure."], "caution": "Some of these results are doubtful; see the notes after them.", "structure": {"cell": {"a": 7.232, "c": 8.61}, "sites": [["Ca", "1a", 0, 0, 0], ["Al", "6g", 0.0501, 0.2568, 0.3535], ["Al", "6g", 0.0859, 0.4532, 0.8652], ["Si", "2d", "1/3", "2/3", 0.1413], ["Si", "2d", "1/3", "2/3", 0.5535], ["O", "1b", 0, 0, 0.5], ["O", "2d", "1/3", "2/3", 0.7507], ["O", "6g", 0.045, 0.2252, 0.7587], ["O", "6g", 0.1039, 0.4918, 0.2383], ["O", "6g", 0.1551, 0.6984, 0.0008], ["O", "6g", 0.1648, 0.744, 0.5079]], "relaxed_in": "r²SCAN", "starting_structure": "a measured one from the Crystallography Open Database"}, "values": {"band_gap_eV": 9.11, "gap_type": "indirect", "valence_top_at": "near k = (0.57, −0.3, 0.16)", "conduction_bottom_at": "Γ", "least_direct_gap_eV": 9.25, "least_direct_gap_at": "Γ", "numerical_error_eV": 0.09, "quasiparticle_weight_at_valence_top": 0.82, "quasiparticle_weight_at_conduction_bottom": 0.86, "gap_between_the_same_states_in_r²SCAN_eV": 6.45, "gap_between_the_same_states_with_bare_exchange_eV": 16.9}, "ground_state": {"method": "r²SCAN", "program": "dft", "energy_above_hull_meV_per_atom": 27, "band_gap_eV": 6.45, "magnetic_order": "none"}, "notes_on_the_results": {"notes": ["Those differ slightly, which adds to the error of any difference between the runs, and can by itself fail a check.", "On 18 k-points, with the screening and the empty bands cut off at 100 eV, G₀W₀'s gap is an unconverged 8.65 eV. Extrapolating the mesh, from 8 and 18 points, changes that by −0.03 eV. Extrapolating the basis, by runs with harder PAW files and cutoffs of up to 260 eV on a coarser mesh, and by a remainder that is fitted to higher cutoffs in small cells, changes it by +0.48 eV. An edge lies between the mesh's points, where the correction is interpolated. The numerical error is about ±0.09 eV, mostly from the basis.", "Leaving out phonons usually makes so wide a gap wider than the real one, but G₀W₀ itself can fall short here, and the two errors then partly cancel: against measured gaps with the phonons' narrowing removed, G₀W₀ from r²SCAN was 0.3 eV too narrow in MgO and 0.9 in LiF."]}, "run_times": {"this_property": ["G₀W₀@r²SCAN quasiparticle energies with their ground state, 2 runs (44 atoms, 997 bands, 100 eV screening cutoff): 17 s (2×2×2 k-mesh) and 31 s (18 k-points) on 16 vCPUs (AMD EPYC).", "G₀W₀@r²SCAN quasiparticle energies with their ground state (44 atoms, 4 k-points, 997 bands, 100 eV screening cutoff): 40 s on 4 vCPUs (AMD EPYC).", "G₀W₀@r²SCAN quasiparticle energies with their ground state, 2 runs (44 atoms, 4 k-points): 2.2 min (1,113 bands, 105 eV screening cutoff) and 7.4 min (2,037 bands, 165 eV screening cutoff) on 16 vCPUs (AMD EPYC).", "G₀W₀@r²SCAN quasiparticle energies with their ground state (44 atoms, 4 k-points, 3,872 bands, 260 eV screening cutoff): 17 min on 60 vCPUs (Intel Xeon).", "r²SCAN single point with band energies (44 atoms, 24 k-points, bands at 4 k-points): 15 s on 4 vCPUs (AMD EPYC).", "Together these used 20 vCPU-hours."]}}